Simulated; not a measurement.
{"formula": "Tl4TeS", "space_group": "C2/c", "property": "Bader charges", "method": {"name": "r²SCAN+rVV10, with Bader's analysis of the density", "program": "our DFT code", "known_error": "In our tests on over 100 crystals, our DFT code's and VASP's mean charges of an element differed by 0.01 e in the median, and by about 0.3 e at most, in perchlorates, where our DFT code's match a calculation with all the electrons."}, "notes": ["Sites are numbered by element in the order of the structure's list, and are given only where an element's atoms differ by 0.05 e or more.", "A Bader charge is not an oxidation state: in a salt it's usually smaller, and in an alloy it also counts how the atoms share the space.", "Our own script averages the atoms' charges, and gives any maximum of the density on a bond between two like atoms of a non-metal or metalloid to those atoms.", "The values leave out spin–orbit coupling.", "The remaining notes are on the crystal's structure and ground state.", "Without spin–orbit coupling, a narrow gap in r²SCAN+rVV10 of a compound of Sb, Te, Hg or Tl can be too wide as well as too narrow.", "With spin–orbit coupling a gap in r²SCAN+rVV10 is usually too narrow, so it needn't be nearer the real one than the gap without."], "structure": {"cell": {"a": 9.191, "b": 13.616, "c": 7.022, "beta": 121.9}, "sites": [["Tl", "8f", 0.1144, 0.1824, 0.1085], ["Tl", "8f", 0.2208, 0.424, 0.3366], ["Te", "4e", 0, 0.6275, 0.25], ["S", "4e", 0, 0.9587, 0.25]], "relaxed_in": "r²SCAN+rVV10", "starting_structure": "a calculated one from the Alexandria database"}, "values": {"mean_charges_e": {"Tl": 0.42, "Te": -0.73, "S": -0.96}, "charges_of_unlike_sites_e": {"Tl1": 0.4, "Tl2": 0.45}, "mean_basin_volumes_Å3": {"Tl": 30.2, "Te": 39.6, "S": 26.1}}, "ground_state": {"method": "r²SCAN+rVV10", "program": "our DFT code", "energy_above_hull_meV_per_atom": 32, "magnetic_order": "none"}, "run_times": {"this_property": ["Our DFT code, r²SCAN+rVV10 single point with Bader charges (12 atoms, 105 k-points): 16 s on 16 vCPUs (AMD EPYC)."]}}